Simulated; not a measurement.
{"formula": "MgMn6(PO4)6", "space_group": "P1", "property": "orbital make-up of the electronic states", "method": {"name": "r²SCAN+U (U = 1.7 eV on Mn), with Löwdin's projections of the states", "program": "our DFT code", "known_error": "In our tests on eleven compounds of Cr to Ni, VASP's U, which acts on other orbitals than our DFT code's, gave the d states 1 to 9 points more of the valence edge, in one made the lowest empty state another band's, and moved the d states' centre up by up to 0.4 eV and the anion's p down by up to 0.6 in the five where those were compared, while another choice of orbitals often changes a share by 10 to 60% of itself."}, "notes": ["Our DFT code projects the states on free atoms' orbitals, made orthogonal by Löwdin's method, and our own script averages over energy, so counts and shares are approximate.", "A shell's centre is the mean energy of the middle 80% of its filled states, over all its element's atoms, and its marks are the means around their 10% and 90% points. Its count includes its share of the bonds, so a formally empty shell has one too.", "What a shell has below the lowest energy that is counted, as in the 2s bands of N, O and F, is left out, so its count can be short.", "Energies are from the valence-band top, and states are counted down to −12 eV. A shell may have gaps between its marks, so its centre is a mean and needn't be a level. Weight in a distant band can pull a mark far out, and the centre too.", "The U lowers the filled states of the shell that it acts on and raises the empty ones, so these figures depend on its size.", "The shares of the highest filled and the lowest empty state are means over any states that are degenerate with them. Those within 0.3 eV can differ, since a flatter band nearby can outweigh that state.", "The rest of the states lies in shells that aren't named, such as most elements' outer s, or in no orbital, as between the atoms. Most metals' empty p shells aren't projected on, so their neighbours' counts and shares take in part of that weight.", "The remaining notes are on the crystal's structure and ground state.", "In our tests on oxides, the gap in r²SCAN with a U missed measured ones by 0.5 eV on average, and was about as often too wide as too narrow.", "r²SCAN+U can choose the wrong magnetic order, or give one to a crystal that really has none."], "caution": "The crystal's structure or ground state is in some doubt; see the notes after the results.", "structure": {"cell": {"a": 8.017, "b": 8.258, "c": 8.918, "alpha": 104.33, "beta": 112.2, "gamma": 104.51}, "sites": [["Mg", "1a", 0.0416, 0.0024, 0.0441], ["Mn", "1a", 0.0624, 0.6129, 0.8865], ["Mn", "1a", 0.0986, 0.159, 0.7092], ["Mn", "1a", 0.4439, 0.3363, 0.3602], ["Mn", "1a", 0.4563, 0.9448, 0.6091], ["Mn", "1a", 0.5892, 0.8119, 0.0467], ["Mn", "1a", 0.8883, 0.5212, 0.2192], ["P", "1a", 0.1232, 0.7522, 0.5725], ["P", "1a", 0.3963, 0.987, 0.244], ["P", "1a", 0.4609, 0.481, 0.0591], ["P", "1a", 0.6583, 0.7121, 0.7074], ["P", "1a", 0.8632, 0.2618, 0.8638], ["P", "1a", 0.966, 0.1805, 0.3036], ["O", "1a", 0.1439, 0.686, 0.717], ["O", "1a", 0.1501, 0.2324, 0.2805], ["O", "1a", 0.1907, 0.8382, 0.1371], ["O", "1a", 0.2253, 0.9636, 0.6481], ["O", "1a", 0.2428, 0.7058, 0.475], ["O", "1a", 0.3772, 0.1329, 0.1609], ["O", "1a", 0.3654, 0.2973, 0.9176], ["O", "1a", 0.4464, 0.0909, 0.4342], ["O", "1a", 0.4694, 0.4889, 0.2356], ["O", "1a", 0.5618, -0.0685, 0.2403], ["O", "1a", 0.3626, 0.6102, -0.0046], ["O", "1a", 0.5706, 0.5116, 0.5874], ["O", "1a", 0.5469, 0.7464, 0.8129], ["O", "1a", 0.6388, 0.836, 0.6022], ["O", "1a", 0.647, 0.1612, 0.8016], ["O", "1a", 0.6728, 0.5841, 0.0901], ["O", "1a", 0.8726, 0.7622, 0.8365], ["O", "1a", 0.8353, -0.0012, 0.1324], ["O", "1a", 0.8716, 0.3201, 0.2874], ["O", "1a", 0.9139, 0.3359, 0.7382], ["O", "1a", 0.9111, 0.6789, 0.4271], ["O", "1a", 0.9387, 0.4373, 0.0294], ["O", "1a", 0.9942, 0.1431, 0.4644], ["O", "1a", 0.9821, 0.1432, 0.8991]], "relaxed_in": "r²SCAN+U (U = 1.7 eV on Mn)", "starting_structure": "a calculated one from the Materials Project"}, "values": {"filled_shells": {"Mn 3d": {"electrons_per_atom": 5.0, "centre_eV": -3.27, "lower_mark_eV": -6.2, "upper_mark_eV": -0.7}, "P 3p": {"electrons_per_atom": 1.0, "centre_eV": -5.96, "lower_mark_eV": -7.1, "upper_mark_eV": -3.1}, "O 2p": {"electrons_per_atom": 5.1, "centre_eV": -3.82, "lower_mark_eV": -7.2, "upper_mark_eV": -1.3}}, "shares_within_0.3_eV_of_the_valence_band_top_percent": {"Mn 3d": 55, "O 2p": 39, "P 3p": 1, "the rest": 5}, "shares_within_0.3_eV_of_the_conduction_band_bottom_percent": {"Mn 3d": 52, "O 2p": 39, "P 3p": 2, "the rest": 7}, "shares_of_the_highest_filled_state_percent": {"Mn 3d": 55, "O 2p": 40, "P 3p": 1, "the rest": 4}, "shares_of_the_lowest_empty_state_percent": {"Mn 3d": 54, "O 2p": 37, "P 3p": 2, "the rest": 8}}, "ground_state": {"method": "r²SCAN+U", "program": "our DFT code", "energy_above_hull_meV_per_atom": 94, "magnetic_order": "antiferromagnetic"}, "notes_on_the_results": {"notes": ["The remaining notes are on the crystal's structure and ground state.", "The crystal's relaxation moved far from the starting structure.", "The electrons with a U may settle in several states, and this is the lowest that a search found in this cell."]}, "run_times": {"this_property": ["Our DFT code, r²SCAN+U single point with density of states (74 atoms, 48 k-points, 224-point k-mesh for the density of states, spin-polarised): 47 min on 16 vCPUs (Intel Xeon)."]}}